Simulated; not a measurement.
{"formula": "Sr2Fe(BO3)2", "space_group": "C2/m", "property": "magnetic ground state among collinear orders", "method": {"name": "r²SCAN+U (U = 2.5 eV on Fe)", "program": "dft", "known_error": "On oxides and halides with a U in our tests, it told rightly whether a magnet has a net moment or is an antiferromagnet in 158 of 184, missed measured ordered moments by 0.3 μB on average, and gave an order to 10 of 11 that really have none. Its competing phases and elements may have used one too. Put on one zero, their energies agreed within 0.13 meV per atom in nine of ten, but about one magnetic run in fifty ended in another state."}, "notes": ["The moments are spins alone, and a site's is that within a sphere whose radius is about 0.4 of its atom's shortest bond.", "In our tests on oxides, the gap in r²SCAN with a U missed measured ones by 0.5 eV on average, and was about as often too wide as too narrow."], "caution": "Some of these results are doubtful; see the notes after them.", "structure": {"cell": {"a": 9.216, "b": 5.114, "c": 6.188, "beta": 118.74}, "sites": [["Sr", "4i", 0.2085, 0, 0.69], ["Fe", "2a", 0, 0, 0], ["B", "4i", 0.4449, 0, 0.2406], ["O", "4i", 0.2786, 0, 0.161], ["O", "8j", 0.0319, 0.2678, 0.2785]], "relaxed_in": "r²SCAN+U (U = 2.5 eV on Fe)", "starting_structure": "a calculated one from the Alexandria database"}, "values": {"magnetic_order": "antiferromagnetic", "kind_of_order_is_decided_in_this_method": true, "net_moment_μB_per_formula_unit": 0.0, "site_moments_μB": {"Fe": [3.48, -3.48]}, "list_of_orders": [{"order": "the ground state's order (spins opposed in all of the Fe–Fe pairs at 5.11 Å, half at 5.27 Å, all at 6.19 Å and half at 6.22 Å)", "energy_meV_per_magnetic_atom": -6.8}, {"order": "spins opposed in all of the Fe–Fe pairs at 5.11 Å, half at 5.27 Å, none at 6.19 Å and half at 6.22 Å", "energy_meV_per_magnetic_atom": -6.2}, {"order": "spins opposed in none of the Fe–Fe pairs at 5.11 Å, all at 5.27 Å, all at 6.19 Å and none at 6.22 Å", "energy_meV_per_magnetic_atom": -1.9}, {"order": "spins opposed in none of the Fe–Fe pairs at 5.11 Å, all at 5.27 Å, none at 6.19 Å and all at 6.22 Å", "energy_meV_per_magnetic_atom": -1.4}, {"order": "parallel spins", "energy_meV_per_magnetic_atom": 0}]}, "ground_state": {"method": "r²SCAN+U", "program": "dft", "energy_above_hull_meV_per_atom": 0}, "notes_on_the_results": {"notes": ["By their coarse meshes of k-points, the list's energies can be several meV off.", "The lowest calculated mixture of competing phases rests on the fitted energy of Fe, with which that metal's compounds are usually off by 0.1 eV for each of its atoms, and seldom by over 0.3. Alloys and other metal-rich compounds of Fe are left out in r²SCAN+U, and one of them might lower the mixture.", "Spins are opposed in all of the Fe–Fe pairs at 5.11 Å and in half at 5.27 Å. The spins form alternating (1 1 −1) layers, 3.9 Å apart.", "This is the lowest state found from seven collinear starts. The list's distances and energies, per Fe, are from rougher runs with fewer k-points, on the structure relaxed from parallel spins. With the full k-points, and relaxed only where that promised a gain, this state lies 6.8 meV per Fe below parallel spins. Relaxing this order promised next to no gain, so its structure is the one to which the parallel start relaxed. The list leaves out further states, from −0.7 up.", "The electrons with a U may settle in several states, and this is the lowest that a search found in this cell. A run that starts from free atoms' orbitals, with high parallel spins, ends instead in another insulating state. That lies 3 meV per atom above the lowest state that a search of the orbitals finds, with both on a starting guess that a learned potential had relaxed and DFT hadn't."]}}